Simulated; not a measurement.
{"material": "amorphous Ta₀.₉Pr₀.₁O₂.₄ on GaN", "family": "amorphous insulators on GaN and silicon carbide", "design": {"channel": "GaN", "host": "Ta", "guest": "Pr", "share": 0.1, "nitrogen": 0}, "what": "one periodic stack of amorphous Ta₀.₉Pr₀.₁O₂.₄ and GaN(0001), with two interfaces", "formula": "Ga120Pr3Ta27H18N120O81", "method": "Quenched from the melt with the learned potential PET-MAD, and partly relaxed in r²SCAN (our DFT code) with the channel's inner planes held. The barriers use this stack's line-up, HSE06 edges for the channel, and dielectric-dependent PBE0 edges for the vibrating glass. The channel is two mirrored halves, whose backs are capped with hydrogen and face each other across a gap.", "check_against_measurements": {"summary": "Barriers for holes were compared with 18 photoemission values from three groups, mostly of simple oxides on GaN. A change of insulator within one group's values was 0.63 eV off, against 1.03 eV for predicting no change, but among the metal oxides alone it was hardly better than predicting no change. Barriers for electrons failed the same check (1.6 eV off, no better than no change), and oxynitrides, the interface's own dipole and the other properties are unchecked.", "properties": {"barrier for holes": {"bar": "missed, with an error in a change of 0.63 eV, where 0.5 was allowed and predicting no change gives 1.03", "least_change_taken_as_resolved": "0.65 eV"}}, "failed": {"barrier for electrons": "an error in a change of 1.63 eV, against a bar of 0.50 and 1.60 for predicting no change"}}, "known_limit": "Against 12 measured cases on GaN and SiC, ten of this method's conduction edges were within about 0.8 eV, as often high as low. MgO's was about 3 eV too low, and that of an oxide of Al and Ti 1.5 eV too high. So a change in the barrier for electrons between insulators was no better than predicting none. Where our DFT code holds a lanthanide's 4f shell in the core, it uses pslibrary's PAW files with an added f projector. That projector was set by agreement with VASP, so a repeat in VASP isn't wholly independent.", "caveats": ["The learned potential treated Pr as La. DFT has Pr with its 4f shell in the core, so the edges leave out any 4f levels.", "By our own rule, a cell is partly crystallised if its cations' strongest Bragg peak is over half a perfect crystal's. Glassy ones have 0.15 to 0.4 of it, and some lie between.", "The hybrid's gaps of these glasses can miss those of real films by about 2 eV either way. Silica's is 9.9 eV against a measured 8.9 (Afanas'ev and Stesmans, 2000), and MgO's barriers on GaN are 2.3 eV for holes and 0.1 for electrons, against a measured 1.2 and 2.8 (Supardan and colleagues, 2019)."], "against_photoemission": "This very pair wasn't compared. In the check's Ta₂O₅ on GaN, the insulator's conduction edge over the channel's valence edge is 0.78 eV above one group's measured value, and the barrier for holes is 0.44 eV above one group's measured value. This design may miss by another amount.", "quench_ps": 13.8, "partly_crystallised": false, "strongest_bragg_peak_of_the_cations": 0.26, "barriers_ev": {"electrons": 1.458, "holes": 0.968}, "r2scan_gap_at_one_k_point_ev": 2.425, "largest_force_left_ev_angstrom": 0.101, "structure_from_learned_potential": {"lattice_angstrom": [[9.567, 5.524, 0.0], [-9.567, 5.524, 0.0], [0.0, 0.0, 46.509]], "sites_fractional": [["Ga", 0.9884, 0.4958, 0.6061], ["Ga", 0.1663, 0.8308, 0.6064], ["Ga", 0.0011, 0.9973, 0.602], ["Ga", 0.167, 0.3295, 0.6031], ["Ga", 0.329, 0.6575, 0.602], ["Ga", 0.3331, 0.1647, 0.6028], ["Ga", 0.4994, 0.4955, 0.6038], ["Ga", 0.6651, 0.8289, 0.6007], ["Ga", 0.5002, 0.9963, 0.6024], ["Ga", 0.6635, 0.325, 0.6014], ["Ga", 0.8319, 0.6662, 0.6017], ["Ga", 0.8305, 0.1622, 0.6022], ["N", 0.1606, 0.6605, 0.5917], ["N", 0.332, 0.9963, 0.5906], ["N", 0.1671, 0.1649, 0.5887], ["N", 0.3329, 0.4945, 0.5889], ["N", 0.4946, 0.8273, 0.5887], ["N", 0.4989, 0.3303, 0.5891], ["N", 0.6635, 0.6612, 0.5888], ["N", 0.8339, 0.997, 0.5893], ["N", 0.665, 0.1606, 0.5878], ["N", 0.8271, 0.4959, 0.5889], ["N", 0.0026, 0.8313, 0.5895], ["N", 0.9993, 0.3334, 0.5914], ["Ga", 0.1652, 0.666, 0.5485], ["Ga", 0.3327, 0.9992, 0.548], ["Ga", 0.1672, 0.1669, 0.5472], ["Ga", 0.3337, 0.4992, 0.5473], ["Ga", 0.4989, 0.8327, 0.547], ["Ga", 0.4998, 0.3332, 0.5474], ["Ga", 0.6659, 0.6651, 0.5471], ["Ga", 0.8338, 0.9999, 0.5471], ["Ga", 0.6662, 0.1658, 0.5466], ["Ga", 0.8329, 0.4993, 0.5473], ["Ga", 0.0012, 0.8333, 0.5476], ["Ga", 0.0004, 0.3343, 0.5483], ["N", 0.0, 0.5, 0.5337], ["N", 0.1667, 0.8333, 0.5337], ["N", 0.0, 0.0, 0.5337], ["N", 0.1667, 0.3333, 0.5337], ["N", 0.3333, 0.6667, 0.5337], ["N", 0.3333, 0.1667, 0.5337], ["N", 0.5, 0.5, 0.5337], ["N", 0.6667, 0.8333, 0.5337], ["N", 0.5, 0.0, 0.5337], ["N", 0.6667, 0.3333, 0.5337], ["N", 0.8333, 0.6667, 0.5337], ["N", 0.8333, 0.1667, 0.5337], ["Ga", 0.0, 0.5, 0.4916], ["Ga", 0.1667, 0.8333, 0.4916], ["Ga", 0.0, 0.0, 0.4916], ["Ga", 0.1667, 0.3333, 0.4916], ["Ga", 0.3333, 0.6667, 0.4916], ["Ga", 0.3333, 0.1667, 0.4916], ["Ga", 0.5, 0.5, 0.4916], ["Ga", 0.6667, 0.8333, 0.4916], ["Ga", 0.5, 0.0, 0.4916], ["Ga", 0.6667, 0.3333, 0.4916], ["Ga", 0.8333, 0.6667, 0.4916], ["Ga", 0.8333, 0.1667, 0.4916], ["N", 0.1667, 0.6667, 0.4778], ["N", 0.3333, 1.0, 0.4778], ["N", 0.1667, 0.1667, 0.4778], ["N", 0.3333, 0.5, 0.4778], ["N", 0.5, 0.8333, 0.4778], ["N", 0.5, 0.3333, 0.4778], ["N", 0.6667, 0.6667, 0.4778], ["N", 0.8333, 1.0, 0.4778], ["N", 0.6667, 0.1667, 0.4778], ["N", 0.8333, 0.5, 0.4778], ["N", 0.0, 0.8333, 0.4778], ["N", 1.0, 0.3333, 0.4778], ["Ga", 0.1667, 0.6667, 0.4357], ["Ga", 0.3333, 1.0, 0.4357], ["Ga", 0.1667, 0.1667, 0.4357], ["Ga", 0.3333, 0.5, 0.4357], ["Ga", 0.5, 0.8333, 0.4357], ["Ga", 0.5, 0.3333, 0.4357], ["Ga", 0.6667, 0.6667, 0.4357], ["Ga", 0.8333, 1.0, 0.4357], ["Ga", 0.6667, 0.1667, 0.4357], ["Ga", 0.8333, 0.5, 0.4357], ["Ga", 0.0, 0.8333, 0.4357], ["Ga", 1.0, 0.3333, 0.4357], ["N", 0.0, 0.5, 0.422], ["N", 0.1667, 0.8333, 0.422], ["N", 0.0, 0.0, 0.422], ["N", 0.1667, 0.3333, 0.422], ["N", 0.3333, 0.6667, 0.422], ["N", 0.3333, 0.1667, 0.422], ["N", 0.5, 0.5, 0.422], ["N", 0.6667, 0.8333, 0.422], ["N", 0.5, 0.0, 0.422], ["N", 0.6667, 0.3333, 0.422], ["N", 0.8333, 0.6667, 0.422], ["N", 0.8333, 0.1667, 0.422], ["Ga", 0.0, 0.5, 0.3799], ["Ga", 0.1667, 0.8333, 0.3799], ["Ga", 0.0, 0.0, 0.3799], ["Ga", 0.1667, 0.3333, 0.3799], ["Ga", 0.3333, 0.6667, 0.3799], ["Ga", 0.3333, 0.1667, 0.3799], ["Ga", 0.5, 0.5, 0.3799], ["Ga", 0.6667, 0.8333, 0.3799], ["Ga", 0.5, 0.0, 0.3799], ["Ga", 0.6667, 0.3333, 0.3799], ["Ga", 0.8333, 0.6667, 0.3799], ["Ga", 0.8333, 0.1667, 0.3799], ["N", 0.1667, 0.6667, 0.3661], ["N", 0.3333, 1.0, 0.3661], ["N", 0.1667, 0.1667, 0.3661], ["N", 0.3333, 0.5, 0.3661], ["N", 0.5, 0.8333, 0.3661], ["N", 0.5, 0.3333, 0.3661], ["N", 0.6667, 0.6667, 0.3661], ["N", 0.8333, 1.0, 0.3661], ["N", 0.6667, 0.1667, 0.3661], ["N", 0.8333, 0.5, 0.3661], ["N", 0.0, 0.8333, 0.3661], ["N", 1.0, 0.3333, 0.3661], ["H", 0.3333, 1.0, 0.3442], ["H", 0.1667, 0.1667, 0.3442], ["H", 0.3333, 0.5, 0.3442], ["H", 0.5, 0.8333, 0.3442], ["H", 0.6667, 0.6667, 0.3442], ["H", 0.6667, 0.1667, 0.3442], ["H", 0.8333, 0.5, 0.3442], ["H", 0.0, 0.8333, 0.3442], ["H", 1.0, 0.3333, 0.3442], ["Ga", 0.9981, 0.5075, 0.9988], ["Ga", 0.1635, 0.8393, 0.9989], ["Ga", 0.0016, 0.0059, 0.9998], ["Ga", 0.1655, 0.3406, 0.0007], ["Ga", 0.3375, 0.6782, 0.9996], ["Ga", 0.3346, 0.1715, 0.0012], ["Ga", 0.5026, 0.5092, 0.0025], ["Ga", 0.6691, 0.8437, 0.9982], ["Ga", 0.5045, 0.009, 0.0], ["Ga", 0.6691, 0.3403, 0.002], ["Ga", 0.8316, 0.6711, 0.0018], ["Ga", 0.8343, 0.1741, 0.0008], ["N", 0.1673, 0.6737, 0.0124], ["N", 0.334, 0.0037, 0.013], ["N", 0.1667, 0.1723, 0.0139], ["N", 0.3327, 0.5087, 0.0141], ["N", 0.5042, 0.8424, 0.014], ["N", 0.5016, 0.3393, 0.0146], ["N", 0.6672, 0.6775, 0.014], ["N", 0.8358, 0.0068, 0.0135], ["N", 0.6686, 0.1732, 0.0148], ["N", 0.8339, 0.506, 0.0152], ["N", 0.9984, 0.8389, 0.0142], ["N", 0.0006, 0.3421, 0.0134], ["Ga", 0.1667, 0.6675, 0.0549], ["Ga", 0.3335, 0.9999, 0.0554], ["Ga", 0.1662, 0.167, 0.0558], ["Ga", 0.3329, 0.5014, 0.0559], ["Ga", 0.5012, 0.8345, 0.0556], ["Ga", 0.5004, 0.3339, 0.0563], ["Ga", 0.6671, 0.669, 0.0559], ["Ga", 0.8334, 0.0002, 0.0554], ["Ga", 0.6669, 0.167, 0.0562], ["Ga", 0.8339, 0.5006, 0.0563], ["Ga", 0.0001, 0.8343, 0.0558], ["Ga", 0.0, 0.3348, 0.0556], ["N", 0.0, 0.5, 0.0696], ["N", 0.1667, 0.8333, 0.0696], ["N", 0.0, 0.0, 0.0696], ["N", 0.1667, 0.3333, 0.0696], ["N", 0.3333, 0.6667, 0.0696], ["N", 0.3333, 0.1667, 0.0696], ["N", 0.5, 0.5, 0.0696], ["N", 0.6667, 0.8333, 0.0696], ["N", 0.5, 0.0, 0.0696], ["N", 0.6667, 0.3333, 0.0696], ["N", 0.8333, 0.6667, 0.0696], ["N", 0.8333, 0.1667, 0.0696], ["Ga", 0.0, 0.5, 0.1117], ["Ga", 0.1667, 0.8333, 0.1117], ["Ga", 0.0, 0.0, 0.1117], ["Ga", 0.1667, 0.3333, 0.1117], ["Ga", 0.3333, 0.6667, 0.1117], ["Ga", 0.3333, 0.1667, 0.1117], ["Ga", 0.5, 0.5, 0.1117], ["Ga", 0.6667, 0.8333, 0.1117], ["Ga", 0.5, 0.0, 0.1117], ["Ga", 0.6667, 0.3333, 0.1117], ["Ga", 0.8333, 0.6667, 0.1117], ["Ga", 0.8333, 0.1667, 0.1117], ["N", 0.1667, 0.6667, 0.1254], ["N", 0.3333, 1.0, 0.1254], ["N", 0.1667, 0.1667, 0.1254], ["N", 0.3333, 0.5, 0.1254], ["N", 0.5, 0.8333, 0.1254], ["N", 0.5, 0.3333, 0.1254], ["N", 0.6667, 0.6667, 0.1254], ["N", 0.8333, 1.0, 0.1254], ["N", 0.6667, 0.1667, 0.1254], ["N", 0.8333, 0.5, 0.1254], ["N", 0.0, 0.8333, 0.1254], ["N", 1.0, 0.3333, 0.1254], ["Ga", 0.1667, 0.6667, 0.1675], ["Ga", 0.3333, 1.0, 0.1675], ["Ga", 0.1667, 0.1667, 0.1675], ["Ga", 0.3333, 0.5, 0.1675], ["Ga", 0.5, 0.8333, 0.1675], ["Ga", 0.5, 0.3333, 0.1675], ["Ga", 0.6667, 0.6667, 0.1675], ["Ga", 0.8333, 1.0, 0.1675], ["Ga", 0.6667, 0.1667, 0.1675], ["Ga", 0.8333, 0.5, 0.1675], ["Ga", 0.0, 0.8333, 0.1675], ["Ga", 1.0, 0.3333, 0.1675], ["N", 0.0, 0.5, 0.1813], ["N", 0.1667, 0.8333, 0.1813], ["N", 0.0, 0.0, 0.1813], ["N", 0.1667, 0.3333, 0.1813], ["N", 0.3333, 0.6667, 0.1813], ["N", 0.3333, 0.1667, 0.1813], ["N", 0.5, 0.5, 0.1813], ["N", 0.6667, 0.8333, 0.1813], ["N", 0.5, 0.0, 0.1813], ["N", 0.6667, 0.3333, 0.1813], ["N", 0.8333, 0.6667, 0.1813], ["N", 0.8333, 0.1667, 0.1813], ["Ga", 0.0, 0.5, 0.2234], ["Ga", 0.1667, 0.8333, 0.2234], ["Ga", 0.0, 0.0, 0.2234], ["Ga", 0.1667, 0.3333, 0.2234], ["Ga", 0.3333, 0.6667, 0.2234], ["Ga", 0.3333, 0.1667, 0.2234], ["Ga", 0.5, 0.5, 0.2234], ["Ga", 0.6667, 0.8333, 0.2234], ["Ga", 0.5, 0.0, 0.2234], ["Ga", 0.6667, 0.3333, 0.2234], ["Ga", 0.8333, 0.6667, 0.2234], ["Ga", 0.8333, 0.1667, 0.2234], ["N", 0.1667, 0.6667, 0.2371], ["N", 0.3333, 1.0, 0.2371], ["N", 0.1667, 0.1667, 0.2371], ["N", 0.3333, 0.5, 0.2371], ["N", 0.5, 0.8333, 0.2371], ["N", 0.5, 0.3333, 0.2371], ["N", 0.6667, 0.6667, 0.2371], ["N", 0.8333, 1.0, 0.2371], ["N", 0.6667, 0.1667, 0.2371], ["N", 0.8333, 0.5, 0.2371], ["N", 0.0, 0.8333, 0.2371], ["N", 1.0, 0.3333, 0.2371], ["H", 0.3333, 1.0, 0.2591], ["H", 0.1667, 0.1667, 0.2591], ["H", 0.3333, 0.5, 0.2591], ["H", 0.5, 0.8333, 0.2591], ["H", 0.6667, 0.6667, 0.2591], ["H", 0.6667, 0.1667, 0.2591], ["H", 0.8333, 0.5, 0.2591], ["H", 0.0, 0.8333, 0.2591], ["H", 1.0, 0.3333, 0.2591], ["O", 0.6353, 0.9621, 0.6879], ["O", 0.1105, 0.4518, 0.8059], ["O", 0.5146, 0.9776, 0.6423], ["Ta", 0.5109, 0.3077, 0.6679], ["O", 0.3288, 0.4267, 0.8065], ["Ta", 0.3319, 0.4764, 0.6686], ["O", 0.5323, 0.9733, 0.8056], ["O", 0.869, 0.7278, 0.701], ["O", 0.5383, 0.0375, 0.9605], ["O", 0.6695, 0.4857, 0.9138], ["O", 0.7983, 0.9044, 0.7477], ["O", 0.9223, 0.4927, 0.6435], ["Ta", 0.1454, 0.31, 0.8161], ["O", 0.8232, 0.3945, 0.8046], ["O", 0.1774, 0.8315, 0.6458], ["O", 0.5149, 0.7181, 0.7865], ["Ta", 0.6753, 0.2039, 0.9343], ["Ta", 0.8674, 0.5898, 0.6692], ["O", 0.396, 0.6905, 0.8334], ["O", 0.5298, 0.9626, 0.7473], ["O", 0.135, 0.868, 0.9612], ["O", 0.4771, 0.6498, 0.6872], ["O", 0.9588, 0.1767, 0.9066], ["O", 0.3094, 0.5509, 0.7528], ["O", 0.3358, 0.0274, 0.7728], ["O", 0.1969, 0.8198, 0.7299], ["O", 0.5529, 0.0942, 0.8599], ["O", 0.5613, 0.2072, 0.8073], ["Ta", 0.3924, 0.0424, 0.8818], ["O", 0.8363, 0.2247, 0.8489], ["O", 0.0007, 0.1929, 0.7435], ["O", 0.0366, 0.0235, 0.6409], ["O", 0.8315, 0.2471, 0.6946], ["O", 0.3727, 0.7351, 0.9613], ["Ta", 0.5342, 0.0917, 0.7723], ["O", 0.7702, 0.1543, 0.7742], ["O", 0.9913, 0.0108, 0.9592], ["O", 0.6753, 0.8805, 0.9584], ["O", 0.8418, 0.6902, 0.641], ["O", 0.0343, 0.1374, 0.7974], ["Pr", 0.523, 0.7545, 0.7349], ["O", 0.014, 0.8623, 0.7599], ["O", 0.2591, 0.8985, 0.8574], ["O", 0.6391, 0.2724, 0.7522], ["O", 0.9671, 0.8577, 0.8554], ["O", 0.6452, 0.6383, 0.7414], ["Ta", 0.5041, 0.8605, 0.9355], ["O", 0.6302, 0.841, 0.8571], ["Ta", 0.3391, 0.3519, 0.946], ["O", 0.7767, 0.946, 0.8077], ["Ta", 0.6938, 0.2603, 0.8364], ["O", 0.4869, 0.5029, 0.9631], ["O", 0.9744, 0.5262, 0.9605], ["O", 0.0769, 0.7781, 0.8064], ["O", 0.1848, 0.001, 0.6898], ["O", 0.9703, 0.7033, 0.9155], ["O", 0.3958, 0.2096, 0.8691], ["Pr", 0.8899, 0.0133, 0.8617], ["O", 0.1809, 0.3496, 0.9606], ["O", 0.6408, 0.8121, 0.6395], ["O", 0.014, 0.5992, 0.8598], ["O", 0.3553, 0.8141, 0.687], ["Ta", 0.447, 0.6512, 0.8714], ["O", 0.3719, 0.3666, 0.9072], ["O", 0.3516, 0.322, 0.6869], ["O", 0.5203, 0.5319, 0.8654], ["O", 0.3381, 0.1761, 0.6433], ["O", 0.4863, 0.4674, 0.6439], ["Ta", 0.1766, 0.8493, 0.7684], ["O", 0.8285, 0.3591, 0.9155], ["Ta", 0.5047, 0.8106, 0.6626], ["O", 0.1054, 0.263, 0.8541], ["O", 0.9642, 0.4065, 0.7412], ["Ta", 0.072, 0.7755, 0.8458], ["Ta", 0.5355, 0.3871, 0.885], ["O", 0.8383, 0.1775, 0.9609], ["Ta", 0.0467, 0.8923, 0.9293], ["O", 0.0449, 0.1717, 0.6905], ["Pr", 0.019, 0.4042, 0.8801], ["Ta", 0.1627, 0.1319, 0.6682], ["Ta", 0.6736, 0.1339, 0.6692], ["Ta", 0.5825, 0.8488, 0.8174], ["O", 0.4056, 0.9164, 0.9097], ["O", 0.3371, 0.1979, 0.9619], ["O", 0.8078, 0.6476, 0.9629], ["Ta", 0.8722, 0.0635, 0.7717], ["O", 0.1945, 0.9985, 0.9065], ["O", 0.1954, 0.3315, 0.643], ["O", 0.344, 0.6341, 0.6421], ["O", 0.2649, 0.5483, 0.8819], ["O", 0.6849, 0.4573, 0.6824], ["O", 0.7992, 0.1555, 0.6409], ["Ta", 0.8591, 0.0472, 0.9346], ["Ta", 0.8426, 0.5409, 0.9368], ["O", 0.6793, 0.3882, 0.86], ["O", 0.0418, 0.6461, 0.6891], ["Ta", 0.0081, 0.3032, 0.712], ["O", 0.8484, 0.5769, 0.7557], ["O", 0.5121, 0.7365, 0.9082], ["Ta", 0.8206, 0.4001, 0.7647], ["O", 0.5341, 0.2013, 0.9114], ["O", 0.5288, 0.1716, 0.6883], ["O", 0.6239, 0.2711, 0.6401], ["O", 0.6883, 0.3396, 0.9622], ["Ta", 0.195, 0.8272, 0.6866], ["O", 0.6868, 0.0393, 0.9171], ["Ta", 0.835, 0.7359, 0.7393], ["O", 0.1817, 0.4449, 0.695], ["O", 0.8875, 0.9135, 0.9114], ["O", 0.2534, 0.7301, 0.7815], ["Ta", 0.3036, 0.5925, 0.7897]]}, "structure_after_r2scan": {"lattice_angstrom": [[9.567, 5.524, 0.0], [-9.567, 5.524, 0.0], [0.0, 0.0, 46.509]], "sites_fractional": [["Ga", 0.9895, 0.4937, 0.6056], ["Ga", 0.1665, 0.8296, 0.6066], ["Ga", 0.0027, 0.9965, 0.6016], ["Ga", 0.1689, 0.3296, 0.6027], ["Ga", 0.3308, 0.6575, 0.6025], ["Ga", 0.3342, 0.1635, 0.6027], ["Ga", 0.5011, 0.4947, 0.604], ["Ga", 0.6662, 0.8284, 0.6013], ["Ga", 0.5014, 0.9954, 0.6031], ["Ga", 0.6647, 0.3242, 0.6015], ["Ga", 0.8336, 0.6654, 0.6021], ["Ga", 0.8315, 0.1615, 0.6024], ["N", 0.1621, 0.6595, 0.5917], ["N", 0.333, 0.9948, 0.5907], ["N", 0.1688, 0.1648, 0.5885], ["N", 0.3354, 0.4951, 0.5889], ["N", 0.4961, 0.8268, 0.5888], ["N", 0.4999, 0.3295, 0.589], ["N", 0.6652, 0.661, 0.5891], ["N", 0.8348, 0.9962, 0.5893], ["N", 0.6656, 0.1596, 0.5879], ["N", 0.8281, 0.4952, 0.5889], ["N", 0.0033, 0.8299, 0.5893], ["N", 0.0003, 0.3319, 0.591], ["Ga", 0.1655, 0.6659, 0.5487], ["Ga", 0.3329, 0.9988, 0.5482], ["Ga", 0.1674, 0.167, 0.5471], ["Ga", 0.3341, 0.4995, 0.5473], ["Ga", 0.4991, 0.8327, 0.5473], ["Ga", 0.4999, 0.3332, 0.5474], ["Ga", 0.6661, 0.6652, 0.5473], ["Ga", 0.8338, 0.9998, 0.5473], ["Ga", 0.6661, 0.1655, 0.5468], ["Ga", 0.8328, 0.4995, 0.5473], ["Ga", 0.0012, 0.8329, 0.5476], ["Ga", 0.0004, 0.334, 0.5482], ["N", 0.0, 0.5, 0.5337], ["N", 0.1667, 0.8333, 0.5337], ["N", 0.0, 0.0, 0.5337], ["N", 0.1667, 0.3333, 0.5337], ["N", 0.3333, 0.6667, 0.5337], ["N", 0.3333, 0.1667, 0.5337], ["N", 0.5, 0.5, 0.5337], ["N", 0.6667, 0.8333, 0.5337], ["N", 0.5, 0.0, 0.5337], ["N", 0.6667, 0.3333, 0.5337], ["N", 0.8333, 0.6667, 0.5337], ["N", 0.8333, 0.1667, 0.5337], ["Ga", 0.0, 0.5, 0.4916], ["Ga", 0.1667, 0.8333, 0.4916], ["Ga", 0.0, 0.0, 0.4916], ["Ga", 0.1667, 0.3333, 0.4916], ["Ga", 0.3333, 0.6667, 0.4916], ["Ga", 0.3333, 0.1667, 0.4916], ["Ga", 0.5, 0.5, 0.4916], ["Ga", 0.6667, 0.8333, 0.4916], ["Ga", 0.5, 0.0, 0.4916], ["Ga", 0.6667, 0.3333, 0.4916], ["Ga", 0.8333, 0.6667, 0.4916], ["Ga", 0.8333, 0.1667, 0.4916], ["N", 0.1667, 0.6667, 0.4778], ["N", 0.3333, 1.0, 0.4778], ["N", 0.1667, 0.1667, 0.4778], ["N", 0.3333, 0.5, 0.4778], ["N", 0.5, 0.8333, 0.4778], ["N", 0.5, 0.3333, 0.4778], ["N", 0.6667, 0.6667, 0.4778], ["N", 0.8333, 1.0, 0.4778], ["N", 0.6667, 0.1667, 0.4778], ["N", 0.8333, 0.5, 0.4778], ["N", 0.0, 0.8333, 0.4778], ["N", 1.0, 0.3333, 0.4778], ["Ga", 0.1667, 0.6667, 0.4357], ["Ga", 0.3333, 1.0, 0.4357], ["Ga", 0.1667, 0.1667, 0.4357], ["Ga", 0.3333, 0.5, 0.4357], ["Ga", 0.5, 0.8333, 0.4357], ["Ga", 0.5, 0.3333, 0.4357], ["Ga", 0.6667, 0.6667, 0.4357], ["Ga", 0.8333, 1.0, 0.4357], ["Ga", 0.6667, 0.1667, 0.4357], ["Ga", 0.8333, 0.5, 0.4357], ["Ga", 0.0, 0.8333, 0.4357], ["Ga", 1.0, 0.3333, 0.4357], ["N", 0.0, 0.5, 0.422], ["N", 0.1667, 0.8333, 0.422], ["N", 0.0, 0.0, 0.422], ["N", 0.1667, 0.3333, 0.422], ["N", 0.3333, 0.6667, 0.422], ["N", 0.3333, 0.1667, 0.422], ["N", 0.5, 0.5, 0.422], ["N", 0.6667, 0.8333, 0.422], ["N", 0.5, 0.0, 0.422], ["N", 0.6667, 0.3333, 0.422], ["N", 0.8333, 0.6667, 0.422], ["N", 0.8333, 0.1667, 0.422], ["Ga", 0.0, 0.5, 0.3799], ["Ga", 0.1667, 0.8333, 0.3799], ["Ga", 0.0, 0.0, 0.3799], ["Ga", 0.1667, 0.3333, 0.3799], ["Ga", 0.3333, 0.6667, 0.3799], ["Ga", 0.3333, 0.1667, 0.3799], ["Ga", 0.5, 0.5, 0.3799], ["Ga", 0.6667, 0.8333, 0.3799], ["Ga", 0.5, 0.0, 0.3799], ["Ga", 0.6667, 0.3333, 0.3799], ["Ga", 0.8333, 0.6667, 0.3799], ["Ga", 0.8333, 0.1667, 0.3799], ["N", 0.1667, 0.6667, 0.3661], ["N", 0.3333, 1.0, 0.3661], ["N", 0.1667, 0.1667, 0.3661], ["N", 0.3333, 0.5, 0.3661], ["N", 0.5, 0.8333, 0.3661], ["N", 0.5, 0.3333, 0.3661], ["N", 0.6667, 0.6667, 0.3661], ["N", 0.8333, 1.0, 0.3661], ["N", 0.6667, 0.1667, 0.3661], ["N", 0.8333, 0.5, 0.3661], ["N", 0.0, 0.8333, 0.3661], ["N", 1.0, 0.3333, 0.3661], ["H", 0.3333, 1.0, 0.3442], ["H", 0.1667, 0.1667, 0.3442], ["H", 0.3333, 0.5, 0.3442], ["H", 0.5, 0.8333, 0.3442], ["H", 0.6667, 0.6667, 0.3442], ["H", 0.6667, 0.1667, 0.3442], ["H", 0.8333, 0.5, 0.3442], ["H", 0.0, 0.8333, 0.3442], ["H", 1.0, 0.3333, 0.3442], ["Ga", 0.9986, 0.5052, 0.9988], ["Ga", 0.1638, 0.8371, 0.9993], ["Ga", 0.0009, 0.003, 0.0001], ["Ga", 0.1658, 0.3382, 0.0003], ["Ga", 0.3368, 0.6751, 0.9998], ["Ga", 0.3346, 0.1691, 0.0014], ["Ga", 0.5023, 0.5063, 0.0023], ["Ga", 0.668, 0.8404, 0.9983], ["Ga", 0.5045, 0.0065, 0.0002], ["Ga", 0.6691, 0.3376, 0.0015], ["Ga", 0.8322, 0.6688, 0.0008], ["Ga", 0.8347, 0.1716, 0.0006], ["N", 0.1672, 0.6714, 0.0126], ["N", 0.3344, 0.0017, 0.0132], ["N", 0.1664, 0.1699, 0.0139], ["N", 0.3329, 0.5062, 0.014], ["N", 0.504, 0.8399, 0.014], ["N", 0.5022, 0.3373, 0.0146], ["N", 0.668, 0.6748, 0.0135], ["N", 0.8347, 0.004, 0.0135], ["N", 0.6693, 0.1715, 0.0147], ["N", 0.8339, 0.5041, 0.0148], ["N", 0.998, 0.8363, 0.0142], ["N", 0.001, 0.3396, 0.0133], ["Ga", 0.1666, 0.6672, 0.0551], ["Ga", 0.3335, 0.9997, 0.0555], ["Ga", 0.1661, 0.1669, 0.0558], ["Ga", 0.3328, 0.501, 0.0558], ["Ga", 0.5011, 0.8342, 0.0556], ["Ga", 0.5006, 0.3337, 0.0562], ["Ga", 0.6675, 0.6687, 0.0557], ["Ga", 0.8332, 1.0, 0.0555], ["Ga", 0.667, 0.167, 0.0561], ["Ga", 0.8338, 0.5006, 0.0561], ["Ga", 0.9997, 0.8337, 0.0558], ["Ga", 0.0001, 0.3345, 0.0555], ["N", 0.0, 0.5, 0.0696], ["N", 0.1667, 0.8333, 0.0696], ["N", 0.0, 0.0, 0.0696], ["N", 0.1667, 0.3333, 0.0696], ["N", 0.3333, 0.6667, 0.0696], ["N", 0.3333, 0.1667, 0.0696], ["N", 0.5, 0.5, 0.0696], ["N", 0.6667, 0.8333, 0.0696], ["N", 0.5, 0.0, 0.0696], ["N", 0.6667, 0.3333, 0.0696], ["N", 0.8333, 0.6667, 0.0696], ["N", 0.8333, 0.1667, 0.0696], ["Ga", 0.0, 0.5, 0.1117], ["Ga", 0.1667, 0.8333, 0.1117], ["Ga", 0.0, 0.0, 0.1117], ["Ga", 0.1667, 0.3333, 0.1117], ["Ga", 0.3333, 0.6667, 0.1117], ["Ga", 0.3333, 0.1667, 0.1117], ["Ga", 0.5, 0.5, 0.1117], ["Ga", 0.6667, 0.8333, 0.1117], ["Ga", 0.5, 0.0, 0.1117], ["Ga", 0.6667, 0.3333, 0.1117], ["Ga", 0.8333, 0.6667, 0.1117], ["Ga", 0.8333, 0.1667, 0.1117], ["N", 0.1667, 0.6667, 0.1254], ["N", 0.3333, 1.0, 0.1254], ["N", 0.1667, 0.1667, 0.1254], ["N", 0.3333, 0.5, 0.1254], ["N", 0.5, 0.8333, 0.1254], ["N", 0.5, 0.3333, 0.1254], ["N", 0.6667, 0.6667, 0.1254], ["N", 0.8333, 1.0, 0.1254], ["N", 0.6667, 0.1667, 0.1254], ["N", 0.8333, 0.5, 0.1254], ["N", 0.0, 0.8333, 0.1254], ["N", 1.0, 0.3333, 0.1254], ["Ga", 0.1667, 0.6667, 0.1675], ["Ga", 0.3333, 1.0, 0.1675], ["Ga", 0.1667, 0.1667, 0.1675], ["Ga", 0.3333, 0.5, 0.1675], ["Ga", 0.5, 0.8333, 0.1675], ["Ga", 0.5, 0.3333, 0.1675], ["Ga", 0.6667, 0.6667, 0.1675], ["Ga", 0.8333, 1.0, 0.1675], ["Ga", 0.6667, 0.1667, 0.1675], ["Ga", 0.8333, 0.5, 0.1675], ["Ga", 0.0, 0.8333, 0.1675], ["Ga", 1.0, 0.3333, 0.1675], ["N", 0.0, 0.5, 0.1813], ["N", 0.1667, 0.8333, 0.1813], ["N", 0.0, 0.0, 0.1813], ["N", 0.1667, 0.3333, 0.1813], ["N", 0.3333, 0.6667, 0.1813], ["N", 0.3333, 0.1667, 0.1813], ["N", 0.5, 0.5, 0.1813], ["N", 0.6667, 0.8333, 0.1813], ["N", 0.5, 0.0, 0.1813], ["N", 0.6667, 0.3333, 0.1813], ["N", 0.8333, 0.6667, 0.1813], ["N", 0.8333, 0.1667, 0.1813], ["Ga", 0.0, 0.5, 0.2234], ["Ga", 0.1667, 0.8333, 0.2234], ["Ga", 0.0, 0.0, 0.2234], ["Ga", 0.1667, 0.3333, 0.2234], ["Ga", 0.3333, 0.6667, 0.2234], ["Ga", 0.3333, 0.1667, 0.2234], ["Ga", 0.5, 0.5, 0.2234], ["Ga", 0.6667, 0.8333, 0.2234], ["Ga", 0.5, 0.0, 0.2234], ["Ga", 0.6667, 0.3333, 0.2234], ["Ga", 0.8333, 0.6667, 0.2234], ["Ga", 0.8333, 0.1667, 0.2234], ["N", 0.1667, 0.6667, 0.2371], ["N", 0.3333, 1.0, 0.2371], ["N", 0.1667, 0.1667, 0.2371], ["N", 0.3333, 0.5, 0.2371], ["N", 0.5, 0.8333, 0.2371], ["N", 0.5, 0.3333, 0.2371], ["N", 0.6667, 0.6667, 0.2371], ["N", 0.8333, 1.0, 0.2371], ["N", 0.6667, 0.1667, 0.2371], ["N", 0.8333, 0.5, 0.2371], ["N", 0.0, 0.8333, 0.2371], ["N", 1.0, 0.3333, 0.2371], ["H", 0.3333, 1.0, 0.2591], ["H", 0.1667, 0.1667, 0.2591], ["H", 0.3333, 0.5, 0.2591], ["H", 0.5, 0.8333, 0.2591], ["H", 0.6667, 0.6667, 0.2591], ["H", 0.6667, 0.1667, 0.2591], ["H", 0.8333, 0.5, 0.2591], ["H", 0.0, 0.8333, 0.2591], ["H", 1.0, 0.3333, 0.2591], ["O", 0.6396, 0.9617, 0.6887], ["O", 0.122, 0.4302, 0.8029], ["O", 0.5163, 0.9744, 0.6428], ["Ta", 0.5137, 0.304, 0.6683], ["O", 0.3474, 0.4238, 0.8095], ["Ta", 0.3359, 0.4744, 0.6682], ["O", 0.5865, 0.0051, 0.81], ["O", 0.8795, 0.7088, 0.7029], ["O", 0.5379, 0.0295, 0.9608], ["O", 0.6748, 0.4751, 0.9125], ["O", 0.8059, 0.8833, 0.7471], ["O", 0.9202, 0.4802, 0.6428], ["Ta", 0.1608, 0.2934, 0.8149], ["O", 0.8128, 0.351, 0.8058], ["O", 0.1743, 0.8257, 0.646], ["O", 0.5335, 0.7181, 0.7876], ["Ta", 0.6707, 0.1928, 0.9343], ["Ta", 0.872, 0.5806, 0.6691], ["O", 0.4104, 0.6945, 0.8326], ["O", 0.5329, 0.9391, 0.7546], ["O", 0.1337, 0.8569, 0.9614], ["O", 0.4794, 0.6489, 0.688], ["O", 0.9509, 0.1566, 0.9063], ["O", 0.338, 0.5461, 0.754], ["O", 0.3244, 0.0012, 0.7743], ["O", 0.1845, 0.8013, 0.7303], ["O", 0.5284, 0.0616, 0.8618], ["O", 0.5378, 0.1934, 0.8079], ["Ta", 0.3712, 0.0247, 0.8842], ["O", 0.8182, 0.1881, 0.851], ["O", 0.0163, 0.1731, 0.7391], ["O", 0.0446, 0.0169, 0.6399], ["O", 0.8361, 0.2466, 0.6945], ["O", 0.3698, 0.7227, 0.9613], ["Ta", 0.5225, 0.0748, 0.7753], ["O", 0.8137, 0.1543, 0.7717], ["O", 0.9849, 0.9979, 0.9596], ["O", 0.6705, 0.8689, 0.958], ["O", 0.8453, 0.683, 0.6415], ["O", 0.0715, 0.1305, 0.7923], ["Pr", 0.5471, 0.7476, 0.736], ["O", 0.0051, 0.8321, 0.7638], ["O", 0.2423, 0.8738, 0.8607], ["O", 0.6414, 0.241, 0.7534], ["O", 0.9542, 0.8264, 0.8554], ["O", 0.65, 0.6135, 0.7432], ["Ta", 0.4969, 0.8492, 0.9352], ["O", 0.648, 0.8293, 0.8559], ["Ta", 0.3407, 0.3444, 0.9462], ["O", 0.8018, 0.9419, 0.807], ["Ta", 0.6679, 0.211, 0.8371], ["O", 0.4888, 0.4964, 0.9629], ["O", 0.9752, 0.5159, 0.9602], ["O", 0.0791, 0.7491, 0.8083], ["O", 0.1825, 0.9931, 0.6903], ["O", 0.9739, 0.6921, 0.9145], ["O", 0.3842, 0.1928, 0.8698], ["Pr", 0.894, 0.9954, 0.8636], ["O", 0.1814, 0.342, 0.9604], ["O", 0.6422, 0.8113, 0.64], ["O", 0.0007, 0.5679, 0.8611], ["O", 0.3577, 0.8157, 0.6871], ["Ta", 0.4432, 0.6336, 0.8696], ["O", 0.3762, 0.3571, 0.9076], ["O", 0.3527, 0.3159, 0.6864], ["O", 0.5251, 0.5196, 0.865], ["O", 0.3417, 0.1737, 0.6429], ["O", 0.492, 0.467, 0.6441], ["Ta", 0.1716, 0.8195, 0.7698], ["O", 0.8282, 0.3463, 0.9157], ["Ta", 0.5086, 0.8096, 0.6639], ["O", 0.0921, 0.2342, 0.8514], ["O", 0.9823, 0.3921, 0.7422], ["Ta", 0.0601, 0.7448, 0.8475], ["Ta", 0.5356, 0.3716, 0.8846], ["O", 0.8366, 0.1661, 0.9608], ["Ta", 0.0374, 0.8755, 0.9305], ["O", 0.0451, 0.1685, 0.6865], ["Pr", 0.0048, 0.3714, 0.8785], ["Ta", 0.1667, 0.1244, 0.6678], ["Ta", 0.6784, 0.1331, 0.6697], ["Ta", 0.6107, 0.8523, 0.8174], ["O", 0.392, 0.9077, 0.9131], ["O", 0.3392, 0.1907, 0.9621], ["O", 0.8184, 0.6478, 0.9615], ["Ta", 0.9004, 0.0502, 0.7692], ["O", 0.1834, 0.9886, 0.9075], ["O", 0.202, 0.3354, 0.6421], ["O", 0.3485, 0.6344, 0.6425], ["O", 0.2604, 0.5168, 0.8767], ["O", 0.6882, 0.4512, 0.6823], ["O", 0.8007, 0.1511, 0.6409], ["Ta", 0.8508, 0.0307, 0.9352], ["Ta", 0.8453, 0.5305, 0.936], ["O", 0.6662, 0.3509, 0.8596], ["O", 0.0492, 0.6301, 0.6873], ["Ta", 0.0154, 0.2964, 0.7111], ["O", 0.8507, 0.5401, 0.7564], ["O", 0.4949, 0.7274, 0.9058], ["Ta", 0.8267, 0.3605, 0.7664], ["O", 0.5306, 0.1923, 0.9115], ["O", 0.5315, 0.1675, 0.6884], ["O", 0.6247, 0.2682, 0.6399], ["O", 0.6877, 0.3328, 0.9618], ["Ta", 0.1921, 0.8172, 0.6871], ["O", 0.6794, 0.0268, 0.9172], ["Ta", 0.8387, 0.7006, 0.7415], ["O", 0.1892, 0.4409, 0.695], ["O", 0.878, 0.8942, 0.9124], ["O", 0.2576, 0.7098, 0.7815], ["Ta", 0.3218, 0.5825, 0.7907]]}, "definitions": "The barrier for holes is the channel's valence edge less the insulator's, and that for electrons is the insulator's conduction edge less the channel's. By our own rule, the glass's valence edge passes over one filled level for every 20 anions, which in oxides usually puts it 0.2 to 0.7 eV under the highest, and with nitrogen can put it further. Its conduction edge passes over up to as many empty levels that are spread over fewer than ten atoms.", "run_times": ["r²SCAN and HSE06 on the channel's crystal in our DFT code (4 atoms): 11 s on 16 vCPUs (Intel Xeon).", "melt, quench and vibrations of the glass with PET-MAD, 6 runs (102 atoms): 1,433 to 1,548 s each on 4 vCPUs (AMD EPYC).", "r²SCAN relaxation of the glass in our DFT code, 6 runs (102 atoms): 159 to 474 s each on 16 vCPUs (AMD EPYC, Intel Xeon).", "levels of the glass in our DFT code, once with HSE06 and twice with dielectric-dependent PBE0, 6 runs (102 atoms): 271 to 498 s each on 16 vCPUs (AMD EPYC).", "melt and quench of the insulator on the channel with PET-MAD, 10 runs (279 atoms): 609 to 1,985 s each on 16 vCPUs (AMD EPYC, Intel Xeon).", "r²SCAN relaxation of the stack in our DFT code, 10 runs (369 atoms): 540 to 1,091 s each on 16 vCPUs (AMD EPYC, Intel Xeon)."]}